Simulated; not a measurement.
{"formula": "ZrTaTe4", "space_group": "C2/m", "property": "Bader charges", "method": {"name": "r²SCAN+rVV10, with Bader's analysis of the density", "program": "our DFT code", "known_error": "In our tests on over 100 crystals, our DFT code's and VASP's mean charges of an element differed by 0.01 e in the median, and by about 0.3 e at most, in perchlorates, where our DFT code's match a calculation with all the electrons."}, "notes": ["Sites are numbered by element in the order of the structure's list, and are given only where an element's atoms differ by 0.05 e or more.", "A Bader charge is not an oxidation state: in a salt it's usually smaller, and in an alloy it also counts how the atoms share the space.", "Our own script averages the atoms' charges, and gives any maximum of the density on a bond between two like atoms of a non-metal or metalloid to those atoms.", "Electrons between the atoms, as in an electride, count as an atom's unless the density has a maximum there.", "The values leave out spin–orbit coupling."], "values": {"mean_charges_e": {"Zr": 1.67, "Ta": 1.38, "Te": -0.76}, "charges_of_unlike_sites_e": {"Te1": -0.73, "Te2": -0.79}, "mean_basin_volumes_Å3": {"Zr": 14.8, "Ta": 16.2, "Te": 35.6}}, "structure": {"cell": {"a": 15.185, "b": 3.835, "c": 6.649, "beta": 116.31}, "sites": [["Zr", "2a", 0, 0, 0], ["Ta", "2d", 0, 0.5, 0.5], ["Te", "4i", 0.1301, 0, 0.4726], ["Te", "4i", 0.3676, 0, 0.0412]], "relaxed_in": "r²SCAN+rVV10", "starting_structure": "a calculated one from the Alexandria database"}, "ground_state": {"method": "r²SCAN+rVV10", "program": "our DFT code", "energy_above_hull_meV_per_atom": 40, "magnetic_order": "none"}, "run_times": {"this_property": ["Our DFT code, r²SCAN+rVV10 single point with Bader charges (6 atoms, 512 k-points): 14 s on 16 vCPUs (AMD EPYC)."]}}